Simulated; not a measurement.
{"formula": "La3CoSn", "space_group": "P-1", "property": "orbital make-up of the electronic states", "method": {"name": "r²SCAN, with Löwdin's projections of the states", "program": "our DFT code", "known_error": "In our tests on 61 crystals, our DFT code and VASP agreed within 0.05 eV on a centre and 1 point on a share nine times in ten, but another choice of orbitals often changes a share by 10 to 60% of itself, and typically moves a centre by 0.1 eV, or by 0.3 for an early metal's d and 0.7 for a metal's p."}, "notes": ["Our DFT code projects the states on free atoms' orbitals, made orthogonal by Löwdin's method, and our own script averages over energy, so counts and shares are approximate.", "A shell's centre is the mean energy of the middle 80% of its filled states, over all its element's atoms, and its marks are the means around their 10% and 90% points. Its count includes its share of the bonds, so a formally empty shell has one too.", "Energies are from the Fermi level, and states are counted down to −12 eV, or −17 for La 5d, Sn 5s and Sn 5p. A shell may have gaps between its marks, so its centre is a mean and needn't be a level. Weight in a distant band can pull a mark far out, and the centre too.", "Densities of states are of both spins, and are converged to about 5%, except beside narrow peaks and in dips. Those at the Fermi level are averaged over about 0.1 eV, so beside a steep edge they take in its tail.", "The rest of the states lies in shells that aren't named, such as most elements' outer s, or in no orbital, as between the atoms. Most metals' empty p shells aren't projected on, so their neighbours' counts and shares take in part of that weight.", "The d shell of La is wide enough to take in part of the neighbours' states, so its weight in the filled states and at the Fermi level can be too high.", "The f shell of La is empty in the free atom, so its count is mixed in from other states, and its weight in the filled states and at the Fermi level depends much on the projection.", "These states are calculated without spin–orbit coupling, which would split Sn 5p.", "The remaining notes are on the crystal's structure and ground state.", "r²SCAN puts the magnetic metals Cr, Fe and Co too low in energy beside many of their compounds, so one that has been made can seem unstable, most of all where that element is among its competing phases."], "caution": "The crystal's structure or ground state is in some doubt; see the notes after the results.", "values": {"filled_shells": {"La 5d": {"electrons_per_atom": 2.3, "centre_eV": -1.6, "lower_mark_eV": -3.9, "upper_mark_eV": -0.3}, "La 4f": {"electrons_per_atom": 0.2, "centre_eV": -1.33, "lower_mark_eV": -2.5, "upper_mark_eV": -0.2}, "Co 3d": {"electrons_per_atom": 7.9, "centre_eV": -1.77, "lower_mark_eV": -2.5, "upper_mark_eV": -0.8}, "Sn 5s": {"electrons_per_atom": 1.4, "centre_eV": -7.23, "lower_mark_eV": -7.5, "upper_mark_eV": -5.8}, "Sn 5p": {"electrons_per_atom": 2.9, "centre_eV": -1.87, "lower_mark_eV": -3.0, "upper_mark_eV": -0.6}}, "states_at_the_fermi_level_per_eV_per_atom": 0.81, "mean_states_per_eV_per_atom_in_ranges_from_the_fermi_level": {"−1.5 to 0 eV": 1.04, "−0.3 to 0 eV": 0.77, "0 to 0.3 eV": 0.77, "0 to 1.5 eV": 1.02}, "shares_at_the_fermi_level_percent": {"La 5d": 55, "Co 3d": 16, "Sn 5p": 9, "La 4f": 6, "the rest": 14}, "states_at_the_fermi_level_per_eV_per_atom_of_its_element": {"La 5d": 0.74, "La 4f": 0.082, "Co 3d": 0.64, "Sn 5s": 0.017, "Sn 5p": 0.37}}, "structure": {"cell": {"a": 6.159, "b": 6.959, "c": 7.249, "alpha": 107.98, "beta": 100.1, "gamma": 92.47}, "sites": [["La", "2i", 0.1746, 0.3858, 0.156], ["La", "2i", 0.2945, 0.3, 0.66], ["La", "2i", 0.3129, 0.854, 0.7673], ["Co", "2i", 0.438, 0.6897, 0.0094], ["Sn", "2i", 0.1898, 0.9027, 0.25]], "relaxed_in": "r²SCAN", "starting_structure": "a calculated one from the Alexandria database"}, "ground_state": {"method": "r²SCAN", "program": "our DFT code", "energy_above_hull_meV_per_atom": 67, "magnetic_order": "none"}, "notes_on_the_results": {"notes": ["Within 1.5 eV of the Fermi level the density of states, per eV and atom and averaged over about 0.1 eV, is highest (1.47) at the upper end of that range. Within 1.5 eV of the Fermi level it is lowest (0.73) at −0.25 eV.", "The remaining notes are on the crystal's structure and ground state.", "Another structure of this formula, one from Alexandria in space group Pm-3m, lies 38 meV per atom below the crystal."]}, "run_times": {"this_property": ["Our DFT code, r²SCAN single point with density of states (10 atoms, 6×6×6 k-mesh, 1,100-point k-mesh for the density of states): 3.2 min on 16 vCPUs (Intel Xeon)."]}}